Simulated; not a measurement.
{"formula": "Sc7V9O24", "space_group": "P1", "property": "relaxed structure and formation energy", "method": {"name": "r²SCAN+U (U = 1 eV on V)", "program": "dft", "known_error": "On oxides and halides with a U in our tests, it missed measured formation enthalpies by 0.03 eV per atom and volumes by 1% on average. Its competing phases and elements may have used any of our builds. Put on one zero, their energies agreed within 0.13 meV per atom in nine of ten, but about one magnetic run in fifty ended in another state."}, "notes": ["A learned potential took the relaxation's first steps, and DFT finished it. No distortion of lower symmetry was looked for, except any that an order of spins or orbitals brings, so the crystal may be unstable against one.", "The hull is built from a list of measured and predicted phases of these elements, in the same method. Most of those were relaxed by a learned potential and then loosely by DFT, which in a few left the potential's cell as it was.", "The energies of the metals with a U, and of O₂, F₂ and Cl₂, each have a shift that is fitted to measured formation enthalpies.", "A label such as Sc1 counts that element's sites, in the structure's order.", "The formation energy is relative to hcp Sc (ferromagnetic in r²SCAN, unlike the real metal; the moments lower that metal by about 40 meV per Sc atom), V's fitted energy and O₂'s fitted energy.", "Our list of phases has no other structure of this formula, so none was compared.", "The relaxed crystal is itself among the listed phases, one from the Materials Project.", "In our tests on oxides, the gap in r²SCAN with a U missed measured ones by 0.5 eV on average, and was about as often too wide as too narrow.", "r²SCAN+U can choose the wrong magnetic order, or give one to a crystal that really has none."], "caution": "Some of these results are doubtful; see the notes after them.", "values": {"formation_energy_eV_per_atom": -3.129, "energy_above_hull_meV_per_atom": 13, "band_gap_eV": 1.04, "gap_is_direct": false, "least_direct_gap_eV": 1.06, "density_g_per_cm3": 4.35, "volume_Å3_per_atom": 11.05, "magnetic_order": "ferromagnetic", "kind_of_order_is_decided_in_this_method": false, "net_moment_μB_per_formula_unit": 18.0, "dimensions_of_bonding": 3, "is_polar": true, "nearest_neighbours_Å": {"V–O": 1.96, "Sc–O": 2.04}, "neighbours": {"Sc1, Sc2, Sc3, Sc4, Sc5, Sc6 and Sc7": "6 O at 2.04 to 2.17 Å", "V1, V2, V3, V4, V5, V6, V7, V8 and V9": "6 O at 1.96 to 2.14 Å", "O1, O19, O20 and O22": "1 V at 2.03 to 2.05 Å and 3 Sc at 2.06 to 2.14 Å", "O2, O7, O9, O12, O15, O21, O23 and O24": "3 V at 1.96 to 2.12 Å and 1 Sc at 2.09 to 2.17 Å", "O3, O4, O5, O6, O8, O11 and O17": "2 V at 1.96 to 2.14 Å and 2 Sc at 2.06 to 2.16 Å", "O10 and O16": "2 Sc at 2.04 to 2.08 Å and 2 V at 2.06 to 2.09 Å", "O13 and O14": "2 V at 2.00 to 2.05 Å and 2 Sc at 2.09 to 2.14 Å", "O18": "4 V at 1.99 to 2.14 Å"}, "shortest_distances_of_other_pairs_Å": {"V–V": 3.07, "Sc–V": 3.11, "Sc–Sc": 3.18}, "lowest_mixture_of_other_formulas": [{"formula": "V2O3", "space_group": "C2/c", "share_of_atoms": 0.562, "formation_energy_eV_per_atom": -2.517, "structure_is_from": "the Materials Project"}, {"formula": "Sc2O3", "space_group": "Ia-3", "share_of_atoms": 0.438, "formation_energy_eV_per_atom": -3.946, "structure_is_from": "the Materials Project"}], "energy_above_that_mixture_meV_per_atom": 13}, "structure": {"cell": {"a": 8.275, "b": 8.294, "c": 8.337, "alpha": 109.56, "beta": 109.8, "gamma": 108.78}, "sites": [["Sc", "1a", 0, 0, 0], ["Sc", "1a", 0.0405, 0.2144, 0.7518], ["Sc", "1a", 0.2498, 0.4637, 0.2855], ["Sc", "1a", 0.4938, 0.9976, 0.4994], ["Sc", "1a", 0.5287, 0.7836, 0.8189], ["Sc", "1a", 0.7466, 0.9583, 0.2851], ["Sc", "1a", 0.8196, 0.533, 0.7856], ["V", "1a", 0.0342, 0.7137, 0.2557], ["V", "1a", 0.0669, 0.4973, 0.5665], ["V", "1a", 0.2821, 0.7479, 0.0345], ["V", "1a", 0.286, 0.2492, 0.5353], ["V", "1a", 0.3151, 0.0295, 0.7827], ["V", "1a", 0.5314, 0.2784, 0.3124], ["V", "1a", 0.5671, 0.4929, 0.0681], ["V", "1a", 0.7802, 0.2508, 0.0401], ["V", "1a", 0.7881, 0.7426, 0.5316], ["O", "1a", 0.0099, 0.2604, -0.0016], ["O", "1a", 0.0136, 0.4954, 0.3151], ["O", "1a", 0.0157, 0.2185, 0.4906], ["O", "1a", 0.064, 0.9766, 0.7762], ["O", "1a", 0.0581, 0.4851, 0.8125], ["O", "1a", 0.0618, 0.7933, 0.0564], ["O", "1a", 0.2301, 0.9808, 0.5028], ["O", "1a", 0.2586, 0.2031, 0.2612], ["O", "1a", 0.2629, 0.7759, 0.787], ["O", "1a", 0.292, 0.7134, 0.2711], ["O", "1a", 0.3293, 0.5119, 0.5714], ["O", "1a", 0.3299, 0.2937, 0.8127], ["O", "1a", 0.5035, 0.6965, 0.0257], ["O", "1a", 0.5145, 0.0184, 0.2575], ["O", "1a", 0.5168, 0.5177, 0.2905], ["O", "1a", 0.5547, 0.0158, 0.7649], ["O", "1a", 0.5498, 0.287, 0.5774], ["O", "1a", 0.5456, 0.2291, 0.0674], ["O", "1a", 0.7396, 0.7394, 0.7533], ["O", "1a", 0.7491, 0.9756, 0.5454], ["O", "1a", 0.7744, 0.4727, -0.0041], ["O", "1a", 0.7922, 0.0247, 0.082], ["O", "1a", 0.8149, 0.505, 0.5158], ["O", "1a", 0.8297, 0.7479, 0.3082]], "relaxed_in": "r²SCAN+U (U = 1 eV on V)", "before_relaxation": {"source": "a calculated one from the Materials Project", "space_group": "P1", "cell": {"a": 8.271, "b": 8.291, "c": 8.344, "alpha": 109.8, "beta": 109.64, "gamma": 108.63}, "sites": [["Sc", "1a", 0, 0, 0], ["Sc", "1a", 0.037, 0.2153, 0.7522], ["Sc", "1a", 0.2477, 0.4648, 0.288], ["Sc", "1a", 0.4909, 0.9988, 0.4985], ["Sc", "1a", 0.5282, 0.7843, 0.8231], ["Sc", "1a", 0.7466, 0.9629, 0.2886], ["Sc", "1a", 0.8185, 0.5334, 0.7873], ["V", "1a", 0.0333, 0.7163, 0.258], ["V", "1a", 0.0674, 0.5027, 0.5716], ["V", "1a", 0.2817, 0.7496, 0.0367], ["V", "1a", 0.2826, 0.2479, 0.5357], ["V", "1a", 0.3206, 0.0371, 0.787], ["V", "1a", 0.533, 0.2821, 0.3177], ["V", "1a", 0.5715, 0.497, 0.0759], ["V", "1a", 0.7791, 0.2534, 0.0458], ["V", "1a", 0.7875, 0.7453, 0.534], ["O", "1a", 0.0094, 0.2606, 0.0001], ["O", "1a", 0.0119, 0.4976, 0.3175], ["O", "1a", 0.0163, 0.2233, 0.4933], ["O", "1a", 0.0567, 0.9689, 0.7649], ["O", "1a", 0.0581, 0.4865, 0.8158], ["O", "1a", 0.0587, 0.7934, 0.0582], ["O", "1a", 0.2217, 0.9798, 0.4958], ["O", "1a", 0.2584, 0.2049, 0.2637], ["O", "1a", 0.2633, 0.7831, 0.7961], ["O", "1a", 0.2896, 0.7134, 0.2697], ["O", "1a", 0.3281, 0.5152, 0.5747], ["O", "1a", 0.3315, 0.2899, 0.8176], ["O", "1a", 0.5042, 0.6942, 0.0278], ["O", "1a", 0.51, 0.0184, 0.2569], ["O", "1a", 0.5211, 0.525, 0.3001], ["O", "1a", 0.5474, 0.0188, 0.7685], ["O", "1a", 0.5475, 0.2886, 0.5811], ["O", "1a", 0.5509, 0.2365, 0.0818], ["O", "1a", 0.7373, 0.7399, 0.7546], ["O", "1a", 0.7477, 0.9866, 0.5498], ["O", "1a", 0.7727, 0.4744, 0.0006], ["O", "1a", 0.7922, 0.0258, 0.0835], ["O", "1a", 0.8134, 0.4986, 0.5187], ["O", "1a", 0.8316, 0.7549, 0.3129]]}}, "notes_on_the_results": {"notes": ["Through its 6 O, each Sc shares edges with 1 to 4 Sc and 2 to 5 V, and corners with 1 to 4 Sc (Sc–O–Sc 122 to 126°) and 2 to 5 V. Through its 6 O, each V shares edges with 1 to 4 Sc and 2 to 5 V, and corners with 1 to 4 Sc and 2 to 5 V (V–O–V 122 to 129°).", "The magnetic order is undecided, since the lowest states are too close to rank with confidence.", "The gap depends on the order: in r²SCAN+U and on the same k-points, another state, with opposed spins and no net moment, has a gap that is 0.09 eV wider.", "Occupations of the d shells' natural orbitals, out of 1 for each spin, with U = 1 eV on V: V1, majority 0.98, 0.97, 0.25, 0.23, 0.16 and minority 0.21, 0.19, 0.11, 0.08, 0.07; V2, majority 0.98, 0.97, 0.25, 0.24, 0.16 and minority 0.20 × 2, 0.11, 0.08, 0.07; V3, majority 0.99, 0.98, 0.28, 0.22, 0.15 and minority 0.22, 0.20, 0.10, 0.07, 0.06; V4, majority 0.99, 0.98, 0.28, 0.22, 0.15 and minority 0.22, 0.19, 0.10, 0.07, 0.06. Other sites are left out.", "The electrons with a U may settle in several states, and this is the lowest that a search found in this cell.", "The band gap is indirect, from a point near k = (0.12, 0, 0.25) to the zone-boundary point k = (0.5, 0.5, −0.5). Both edges of the gap belong to the majority spin. The least direct gap within one spin lies at the zone-boundary point k = (0.5, 0.5, −0.5). Here k is in the reciprocal axes of the conventional cell."]}, "run_times": {"relaxation_and_ground_state": ["The learned potential PET-OMat, first guess at the structure, which DFT may not use (40 atoms): 10 s on 4 vCPUs (AMD EPYC).", "r²SCAN+U single point, 66 runs: from 22 s (40 atoms, 18 k-points, spin-polarised, light settings) to 5.6 min (80 atoms, 48 k-points, spin-polarised) on 16 vCPUs, summing to 1.8 h.", "r²SCAN+U search for the lowest filling of the orbitals, 2 runs (40 atoms, 8 k-points, spin-polarised, light settings): 42 s to 5.6 min each on 16 vCPUs (AMD EPYC).", "r²SCAN+U relaxation, 5 runs (spin-polarised): from 90 s (40 atoms, 3×3×3 k-mesh, 5 steps) to 7.4 min (80 atoms, 12 k-points, 5 steps) on 16 vCPUs, summing to 18 min.", "r²SCAN+U single point with band energies, 2 runs (40 atoms, 96 k-points, spin-polarised): 2.8 min (bands at 68 k-points) and 3.2 min (bands at 121 k-points) on 16 vCPUs (AMD EPYC).", "Together these used 37 vCPU-hours."]}}